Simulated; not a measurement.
{"formula": "SrZnAs2O7", "space_group": "P2_1/c", "property": "relaxed structure and formation energy", "method": {"name": "r²SCAN", "program": "dft", "known_error": "On oxides and halides in our tests, it missed measured formation enthalpies by 0.07 eV per atom and volumes by 1% on average. Its competing phases and elements may have used any of our builds. Put on one zero, their energies agreed within 0.13 meV per atom in nine of ten, but about one magnetic run in fifty ended in another state."}, "notes": ["A learned potential took the relaxation's first steps, and DFT finished it. No distortion of lower symmetry was looked for, except any that an order of spins or orbitals brings, so the crystal may be unstable against one.", "The hull is built from a list of measured and predicted phases of these elements, in the same method. Most of those were relaxed by a learned potential and then loosely by DFT, which in a few left the potential's cell as it was.", "A label such as As1 counts that element's sites, in the structure's order.", "The formation energy is relative to fcc Sr (ferromagnetic in r²SCAN, unlike the real metal; the moments lower that metal by about 8 meV per Sr atom), hcp Zn, black As (not its usual form) and O₂ molecules.", "Our list of phases has no other structure of this formula, so none was compared.", "The gap in r²SCAN is typically 20 to 30% too narrow, by our tests."], "values": {"formation_energy_eV_per_atom": -1.905, "energy_above_hull_meV_per_atom": 0, "cohesive_energy_eV_per_atom": 4.53, "band_gap_eV": 3.79, "gap_is_direct": true, "least_direct_gap_eV": 3.79, "density_g_per_cm3": 4.55, "volume_Å3_per_atom": 13.75, "magnetic_order": "none", "dimensions_of_bonding": 3, "is_polar": false, "nearest_neighbours_Å": {"As–O": 1.66, "Zn–O": 1.97, "Sr–O": 2.53}, "neighbours": {"Sr": "8 O at 2.53 to 2.85 Å [1 more O at 3.26 Å]", "Zn": "5 O at 1.97 to 2.15 Å", "As1 and As2": "4 O at 1.66 to 1.76 Å [AsO₄ tetrahedron, angles 101 to 119°]", "O1, O3, O6 and O7": "1 As at 1.67 to 1.69 Å, 1 Zn at 1.97 to 2.10 Å (As–O–Zn 118 to 128°) and 1 Sr at 2.60 to 2.77 Å", "O2": "1 As at 1.66 Å and 2 Sr at 2.53 and 2.57 Å", "O4": "1 As at 1.68 Å, 1 Zn at 2.15 Å (As–O–Zn 113°) and 2 Sr at 2.56 and 2.85 Å", "O5": "2 As at 1.75 and 1.76 Å (122° apart)"}, "shortest_distances_of_other_pairs_Å": {"Sr–Zn": 3.6}, "lowest_mixture_of_other_formulas": [{"formula": "SrZn2(AsO4)2", "space_group": "P2_1/c", "share_of_atoms": 0.591, "formation_energy_eV_per_atom": -1.882, "structure_is_from": "the Materials Project"}, {"formula": "SrAs2O6", "space_group": "P6_3/mcm", "share_of_atoms": 0.409, "formation_energy_eV_per_atom": -1.934, "structure_is_from": "the Materials Project"}], "energy_above_that_mixture_meV_per_atom": -2}, "structure": {"cell": {"a": 5.528, "b": 8.341, "c": 14.142, "beta": 111.89}, "sites": [["Sr", "4e", 0.0098, 0.17, 0.2185], ["Zn", "4e", 0.2719, 0.6437, 0.6099], ["As", "4e", 0.3417, 0.1941, 0.0142], ["As", "4e", 0.4166, 0.0233, 0.6616], ["O", "4e", 0.0979, 0.1725, 0.9009], ["O", "4e", 0.1737, 0.0463, 0.7023], ["O", "4e", 0.279, 0.0984, 0.1076], ["O", "4e", 0.3086, 0.6178, 0.7661], ["O", "4e", 0.3172, 0.1005, 0.5376], ["O", "4e", 0.3516, 0.6551, 0.4757], ["O", "4e", 0.4984, 0.1669, 0.3472]], "relaxed_in": "r²SCAN", "before_relaxation": {"source": "a calculated one from the Materials Cloud three-dimensional crystals database, as copied in the data set Massive Atomic Diversity", "space_group": "P2_1/c", "cell": {"a": 5.552, "b": 8.328, "c": 14.168, "beta": 111.76}, "sites": [["Sr", "4e", 0.0113, 0.1707, 0.2185], ["Zn", "4e", 0.2702, 0.6431, 0.6101], ["As", "4e", 0.343, 0.1927, 0.0132], ["As", "4e", 0.4175, 0.0221, 0.6615], ["O", "4e", 0.0949, 0.17, 0.8978], ["O", "4e", 0.1699, 0.0452, 0.703], ["O", "4e", 0.2794, 0.0988, 0.1101], ["O", "4e", 0.302, 0.6187, 0.7659], ["O", "4e", 0.3144, 0.0965, 0.5341], ["O", "4e", 0.3437, 0.6516, 0.4751], ["O", "4e", 0.4914, 0.1723, 0.3468]]}}, "notes_on_the_results": {"notes": ["Through its 8 O, Sr shares edges with 2 Sr, 2 Zn and 1 As, and corners with 2 Zn and 6 As. Through its 5 O, Zn shares edges with 2 Sr, and corners with 2 Sr and 5 As. Through its 4 O, As1 shares corners with 3 Sr, 3 Zn and 1 As (As–O–As 122°). Through its 4 O, As2 shares an edge with 1 Sr, and corners with 3 Sr, 2 Zn and 1 As (As–O–As 122°).", "No moments survive from a start with parallel spins.", "The band gap is direct, at Γ."]}, "run_times": {"relaxation_and_ground_state": ["The learned potential PET-MAD, first guess at the structure, which DFT may not use (44 atoms): 21 s on 4 vCPUs (AMD EPYC).", "r²SCAN single point, 2 runs (44 atoms): 16 s (16 k-points, spin-polarised) and 30 s (60 k-points) on 16 vCPUs (AMD EPYC).", "r²SCAN relaxation (44 atoms, 16 k-points, 6 steps): 20 s on 16 vCPUs (AMD EPYC).", "r²SCAN single point with band energies, 2 runs (44 atoms, 16 k-points): 13 s (bands at 5 k-points) and 28 s (bands at 53 k-points) on 16 vCPUs (AMD EPYC).", "Together these used 30 vCPU-minutes."]}}